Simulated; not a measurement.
{"formula": "Ba2CeAg5S6", "space_group": "C2/m", "property": "band gap", "method": {"name": "HSE06, without phonons or spin–orbit coupling", "program": "dft", "known_error": "We have no test on such magnets, and in our tests on 44 magnetic insulators of 3d metals HSE06 missed the measured gap by 0.7 eV on average."}, "notes": ["The least direct gap is taken within one spin.", "Coordinates of k are in the reciprocal axes of the conventional cell.", "The remaining notes are on the crystal's structure and ground state.", "r²SCAN leaves the 4f electron of trivalent Ce at the Fermi level, which can make an insulator a metal. A partly filled 4f shell has several states in r²SCAN, and a calculation can end in one that is up to 0.1 eV per atom above the lowest.", "r²SCAN can choose the wrong magnetic order, or give one to a crystal that really has none."], "caution": "The crystal's structure or ground state is in some doubt; see the notes after the results.", "structure": {"cell": {"a": 14.004, "b": 4.252, "c": 11.244, "beta": 94.79}, "sites": [["Ag", "2a", 0, 0, 0], ["Ag", "4i", 0.0194, 0, 0.2533], ["Ag", "4i", 0.3562, 0, 0.0371], ["Ba", "4i", 0.2515, 0, 0.7078], ["Ce", "2d", 0, 0.5, 0.5], ["S", "4i", 0.1307, 0, 0.4489], ["S", "4i", 0.1583, 0, 0.0998], ["S", "4i", 0.4141, 0, 0.2594]], "relaxed_in": "r²SCAN", "starting_structure": "a calculated one, made by putting other elements into a structure from the Materials Project or the Crystallography Open Database and relaxing it with the learned potential PET-OMat"}, "values": {"band_gap_eV": 2.24, "gap_type": "between opposite spins", "valence_top_at": "Γ", "conduction_bottom_at": "zone-boundary point k = (1, 0, −0.5)", "least_direct_gap_eV": 2.4, "least_direct_gap_at": "zone-boundary point k = (1, 0, −0.5)"}, "ground_state": {"method": "r²SCAN", "program": "dft", "energy_above_hull_meV_per_atom": 0, "band_gap_eV": 0.75, "magnetic_order": "ferromagnetic", "kind_of_order_is_decided_in_this_method": false}, "notes_on_the_results": {"notes": ["The valence top is in the minority spin, and the conduction bottom in the other.", "The remaining notes are on the crystal's structure and ground state.", "The magnetic order is undecided, since the lowest states are too close to rank with confidence.", "The gap depends on the order: in r²SCAN and on the same k-points, another state, with opposed spins and no net moment, has a gap that is 0.07 eV wider."]}, "run_times": {"this_property": ["HSE06 single point with band energies (14 atoms, 24 k-points, bands at 4 k-points, spin-polarised): 9.1 min on 16 vCPUs (Intel Xeon)."]}}